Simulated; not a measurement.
{"formula": "Sr(N3)F", "space_group": "P2_1/m", "property": "relaxed structure and formation energy", "method": {"name": "r²SCAN", "program": "dft", "known_error": "On compounds other than oxides and halides in our tests, it missed measured formation enthalpies by 0.06 eV per atom and volumes by 1.6% on average. Its competing phases and elements may have used any of our builds. Put on one zero, their energies agreed within 0.13 meV per atom in nine of ten, but about one magnetic run in fifty ended in another state."}, "notes": ["A learned potential took the relaxation's first steps, and DFT finished it. No distortion of lower symmetry was looked for, except any that an order of spins or orbitals brings, so the crystal may be unstable against one.", "The hull is built from a list of measured and predicted phases of these elements, in the same method. Most of those were relaxed by a learned potential and then loosely by DFT, which in a few left the potential's cell as it was.", "A label such as N1 counts that element's sites, in the structure's order.", "The formation energy is relative to fcc Sr (ferromagnetic in r²SCAN, unlike the real metal; the moments lower that metal by about 8 meV per Sr atom), N₂ molecules and F₂ molecules.", "Our list of phases has no other structure of this formula, so none was compared.", "r²SCAN makes azides too stable beside N₂. In our tests without dispersion, 11 metal azides all came out below their measured formation enthalpies (Gray and Waddington, 1956, Proc. R. Soc. Lond. A 235, 106), by 0.5 to 1.1 eV for each N₃ group. So an azide can seem stable though the real one would release energy by giving off N₂.", "The gap in r²SCAN is typically 20 to 30% too narrow, by our tests."], "structure": {"cell": {"a": 5.57, "b": 3.91, "c": 6.723, "beta": 100.08}, "sites": [["Sr", "2e", 0.1685, 0.25, 0.3075], ["N", "2e", 0.1414, 0.25, 0.8831], ["N", "2e", 0.3373, 0.25, 0.8403], ["N", "2e", 0.5307, 0.25, 0.7966], ["F", "2e", 0.8076, 0.25, 0.4714]], "relaxed_in": "r²SCAN", "before_relaxation": {"source": "a calculated one from the Alexandria database", "space_group": "P2_1/m", "cell": {"a": 5.708, "b": 3.895, "c": 6.949, "beta": 97.66}, "sites": [["Sr", "2e", 0.1562, 0.25, 0.2995], ["N", "2e", 0.1455, 0.25, 0.8807], ["N", "2e", 0.3421, 0.25, 0.8414], ["N", "2e", 0.5366, 0.25, 0.8027], ["F", "2e", 0.8128, 0.25, 0.4821]]}}, "values": {"formation_energy_eV_per_atom": -1.398, "energy_above_hull_meV_per_atom": 77, "cohesive_energy_eV_per_atom": 4.81, "band_gap_eV": 4.83, "gap_is_direct": false, "least_direct_gap_eV": 5.07, "density_g_per_cm3": 3.42, "volume_Å3_per_atom": 14.42, "magnetic_order": "none", "dimensions_of_bonding": 3, "is_polar": false, "nearest_neighbours_Å": {"N–N": 1.16, "Sr–F": 2.45}, "neighbours": {"Sr": "3 F (2 at 2.45 and 1 at 2.46 Å) and 5 N (2 at 2.74, 2 at 2.77 and 1 at 2.83 Å) [3 more N at 3.43 Å]", "N1": "1 N at 1.18 Å and 3 Sr (2 at 2.77 and 1 at 2.83 Å)", "N2": "2 N at 1.16 and 1.18 Å (180° apart)", "N3": "1 N at 1.16 Å and 2 Sr at 2.74 Å", "F": "3 Sr (2 at 2.45 and 1 at 2.46 Å)"}, "shortest_distances_of_other_pairs_Å": {"Sr–Sr": 3.91}, "lowest_mixture_of_other_formulas": [{"formula": "N2", "space_group": "Pa-3", "share_of_atoms": 0.4, "formation_energy_eV_per_atom": -0.016, "structure_is_from": "the Materials Project"}, {"formula": "SrF2", "space_group": "Fm-3m", "share_of_atoms": 0.3, "formation_energy_eV_per_atom": -4.24, "structure_is_from": "the Materials Project"}, {"formula": "SrN2", "space_group": "I4/mmm", "share_of_atoms": 0.3, "formation_energy_eV_per_atom": -0.654, "structure_is_from": "the Materials Project"}], "energy_above_that_mixture_meV_per_atom": 77}, "notes_on_the_results": {"notes": ["Through its 5 N and 3 F, Sr shares faces with 2 Sr, and edges with 4 Sr.", "No moments survive from a start with parallel spins.", "The band gap is indirect, from the zone-boundary point k = (0.5, 0, −0.5) to a point near k = (0, 0.3, 0.49). The least direct gap lies at the zone-boundary point k = (0.5, 0, 0). Here k is in the reciprocal axes of the conventional cell."]}, "run_times": {"relaxation_and_ground_state": ["The learned potential PET-MAD, first guess at the structure, which DFT may not use (10 atoms): 25 s on 4 vCPUs (AMD EPYC).", "r²SCAN single point, 2 runs (10 atoms): 9 s (60 k-points, spin-polarised) and 11 s (252 k-points) on 4 vCPUs (AMD EPYC).", "r²SCAN relaxation (10 atoms, 60 k-points, 8 steps): 14 s on 4 vCPUs (AMD EPYC).", "r²SCAN single point with band energies, 3 runs (10 atoms, 60 k-points): from 8 s (bands at 15 k-points) to 11 s (bands at 135 k-points) on 4 vCPUs (AMD EPYC), summing to 29 s.", "Together these used 5.9 vCPU-minutes."]}}